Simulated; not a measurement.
{"formula": "CuGa2AsS2", "space_group": "I-4m2", "property": "second-order optical susceptibility", "method": {"name": "r²SCAN perturbation theory to third order, for the electrons at low frequency with the ions held", "program": "The DFT code, with our own scripts for the figures over directions", "known_error": "The error of these figures isn't known, since our tests against measurement counted no such run."}, "notes": ["The response has local fields but no excitons, and keeps r²SCAN's own gap, which is about 0.4 eV on its k-mesh, though a mesh can miss the band edges.", "Copper's filled 3d levels lie too high in r²SCAN, which often makes the gap far too narrow, so the electrons' response may be several times too large.", "The remaining notes are on the crystal's structure and ground state.", "r²SCAN puts Cu's and Ag's filled d levels too high, so such a compound's gap is typically 0.6 to 1.1 eV too narrow, and can close."], "caution": "Some of these results are doubtful; see the notes after them.", "structure": {"cell": {"a": 3.841, "c": 16.24}, "sites": [["Cu", "2a", 0, 0, 0], ["Ga", "4e", 0, 0, 0.3393], ["As", "2c", 0, 0.5, 0.25], ["S", "4f", 0, 0.5, 0.5782]], "relaxed_in": "r²SCAN", "starting_structure": "a calculated one, made by putting other elements into a structure from the Materials Project or the Crystallography Open Database and relaxing it with the learned potential PET-OMat"}, "values": {"powder_d_pm_per_V": null, "largest_d_with_pump_and_harmonic_polarised_alike_pm_per_V": null}, "ground_state": {"method": "r²SCAN", "program": "dft", "energy_above_hull_meV_per_atom": 39, "magnetic_order": "none"}, "notes_on_the_results": {"notes": ["This run failed a check, so its figures are only in these notes, as calculated, and aren't given as values. In r²SCAN the least direct gap is only 0.40 eV, under our limit of 0.7 eV, below which a response of third order depends strongly on the gap, and may not be converged.", "d = χ⁽²⁾/2 in pm/V, with x, y and z along a, b and c: d₃₁ = +81.0, and symmetry gives the rest.", "Kurtz and Perry's root mean square over orientations, as for a powder, is 68.5 pm/V. With the pump and its harmonic polarised alike, d reaches 93.5 pm/V, at θ = 55° from z and φ = 0° from x.", "The electrons' refractive index at low frequency is 3.065 for light polarised across c and 3.073 along it. Miller's ratio, the powder's d over the cube of the mean susceptibility of 8.41, is 0.115 pm/V. The run bounds its own numerical error at 0.16 pm/V in an entry of d."]}, "run_times": {"this_property": ["r²SCAN DFPT Raman tensors and χ⁽²⁾ with their ground state (6 atoms, 72 k-points, 3,087-point k-mesh for the density and further k-points of its own for the field's response): 6.0 min on 16 vCPUs (AMD EPYC)."]}}